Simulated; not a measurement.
{"formula": "GaAl7N8", "space_group": "Cm", "property": "a dopant's or impurity's charge states, levels and formation energy", "of": {"defect": "interstitial H"}, "series": ["Guests between the atoms in GaAl7N8 (Cm)", "H between the atoms in different crystals"], "results": {"r²SCAN": {"method": {"name": "r²SCAN supercell at one k-point, searched from several starting structures in PBEsol, corrected for its size, and set against HSE06's band edges, with the energies of the states that are stable or nearly so from a larger supercell of 128 atoms", "program": "VASP 6.6.1 for the supercells and the alignment of the band edges, and our DFT code for the host's permittivities, gap in HSE06 and competing phases, with our own scripts for the search, the relaxations and the size correction", "known_error": "As it's run here, 10 levels of interstitial hydrogen were 0.07 eV from measured ones on average, or 25% of their mean depth, and mostly too deep. The tests of the method as it's run here weren't blind: the calculation, and our rules for which values count, were refined after results on those cases had been seen, though nothing was fitted to them. With earlier builds and no larger supercell, a blind test passed our mark on hydrogen in eight semiconductors, whose depths were 0.07 eV from measured ones on average (17% of the mean depth). In wide gaps hydrogen came out deep where a shallow state is also seen. Formation energies were checked only for 8 interstitial 3d metals in Si, and were 0.43 eV (16%) from measured ones on average, and mostly too low.", "formation_energies": "They are VASP's, all lowered by 0.01 eV, which is our DFT code's difference from it on single points at a charge of +1, each with its own elements. That is because VASP's PAW files here are lighter."}, "values": {"host_band_gap_in_HSE06_eV": 5.23, "stable_charges": [1, -1], "transition_levels": [{"charges": "+1/-1", "above_valence_band_eV": 3.15, "below_conduction_band_eV": 2.08}], "formation_energy_with_fermi_level_at_valence_band_top_eV": {"+1": -0.34, "0": 3.62, "-1": 5.96}, "formation_energy_with_fermi_level_in_mid_gap_eV": 2.27, "growth_for_these_energies": {"favours_the_defect": "most", "chemical_potentials_from_elements_at_0_K_eV": {"H": -0.71}, "in_equilibrium_with": ["H₂ gas at 1000 K and 1 bar"]}}, "bader_charges": {"method": "Bader's partition of r²SCAN's density in our DFT code, on VASP's structures and spins, in units of e. They are usually much smaller than formal charges.", "by_the_cell's_charge": {"+1": {"guest": 0.24, "nearest_neighbours": [{"element": "N", "count": 1, "mean_charge": -1.97, "in_the_perfect_crystal": -2.5}]}, "−1": {"guest": -0.88, "nearest_neighbours": [{"element": "Al", "count": 3, "mean_charge": 2.5, "in_the_perfect_crystal": 2.5}]}}}, "second_code": {"method": "Our DFT code repeated the stable states in r²SCAN as single points on VASP's structures and spins, with its own PAW files and its own energies of the elements. It then searched each for a lower electronic state, with the spin free and the atoms held. The structures, the band edges, any change in a larger supercell and any hydrogen-like estimate are taken from the first calculation, so those aren't checked.", "levels_above_valence_band": {"(+1/−1)": {"VASP_eV": 3.15, "dft_eV": 3.16, "difference_as_percent_of_the_gap": 0.2}}, "formation_energy_from_the_elements_in_mid_gap": {"VASP_eV": 1.57, "dft_eV": 1.56, "difference_as_percent": -0.7}, "search_by_charge": {"+1": "It found no state more than 0.05 eV lower.", "−1": "It found no state more than 0.05 eV lower."}}, "g0w0": {"method": "Our DFT code ran G₀W₀ from r²SCAN, without spin–orbit coupling, on the host's own cell, with a k-mesh of 3×3×3, and on the defect's closed shells, with the supercell's 64 sites and one k-point. A closed shell's quasiparticle gives the level with the atoms held, and our own code corrects that for the cell's size, taking its charge as a point. VASP's energy of the relaxation that follows is added where an electron leaves, and subtracted where one arrives. A level that takes several electrons at once is the mean of its steps. These levels weren't converged in the cell's size or checked against measurements, and a d or f level can depend strongly on the functional from which G₀W₀ starts.", "host's_gap_eV": 5.96, "levels": {"(+1/−1)": {"r²SCAN's_level_as_percent_of_HSE06's_gap": 60, "G₀W₀'s_level_above_its_valence_band_eV": 3.39, "as_percent_of_its_gap": 57, "steps": [{"from_charge": 1, "to_charge": 0, "G₀W₀'s_level_with_the_atoms_held_eV": 6.22, "r²SCAN's_relaxation_energy_eV": 1.8, "change_in_a_larger_supercell_eV": -0.01}, {"from_charge": -1, "to_charge": 0, "G₀W₀'s_level_with_the_atoms_held_eV": 1.32, "r²SCAN's_relaxation_energy_eV": 1.04, "change_in_a_larger_supercell_eV": 0.02}]}}}}, "HSE06": {"method": {"name": "HSE06 supercell at one k-point, with the atoms relaxed from where r²SCAN left them after a search in PBEsol, and corrected for its size, with r²SCAN's changes of energy in a larger supercell of 128 atoms", "program": "Our DFT code, after the semilocal runs in VASP 6.6.1, with our own scripts for the search, the relaxations and the size correction", "known_error": "As it's run here, 10 levels of interstitial hydrogen were 0.06 eV from measured ones on average, or 23% of their mean depth. The tests of the method as it's run here weren't blind: the calculation, and our rules for which values count, were refined after results on those cases had been seen, though nothing was fitted to them. With an earlier build of VASP, no larger supercell and the atoms held, a blind test passed our mark on hydrogen in eight semiconductors, whose depths were 0.09 eV from measured ones on average (20% of the mean depth). In wide gaps hydrogen came out deep where a shallow state is also seen."}, "values": {"host_band_gap_eV": 5.23, "stable_charges": [1, -1], "transition_levels": [{"charges": "+1/-1", "above_valence_band_eV": 3.14, "below_conduction_band_eV": 2.09}]}}, "DD-RSH-CAM": {"method": {"name": "DD-RSH-CAM supercell at one k-point, with the atoms relaxed from where r²SCAN left them after a search in PBEsol, and corrected for its size, with r²SCAN's changes of energy in a larger supercell of 128 atoms", "program": "Our DFT code, after the semilocal runs in VASP 6.6.1, with our own scripts for the search, the relaxations and the size correction", "known_error": "As it's run here, 10 levels of interstitial hydrogen were 0.18 eV from measured ones on average, or 67% of their mean depth, and mostly too deep. We count that as a miss. The tests of the method as it's run here weren't blind: the calculation, and our rules for which values count, were refined after results on those cases had been seen, though nothing was fitted to them. With an earlier build of VASP, no larger supercell and the atoms held, a blind test passed our mark on hydrogen in eight semiconductors, whose depths were 0.13 eV from measured ones on average (29% of the mean depth). In wide gaps hydrogen came out deep where a shallow state is also seen."}, "values": {"host_band_gap_eV": 5.99, "stable_charges": [1, -1], "transition_levels": [{"charges": "+1/-1", "above_valence_band_eV": 3.79, "below_conduction_band_eV": 2.2}]}}}, "agreement": "The functionals r²SCAN, HSE06 and DD-RSH-CAM agree that this defect can turn positive (a donor level) or negative (an acceptor level), and that it is stable at a charge of +1 and −1. A level counts here however deep it is, and needn't dope the crystal. The one level that can be compared is (+1/−1): r²SCAN, HSE06 and DD-RSH-CAM put it 60%, 60% and 63% of the way up their gaps, and differ by 3% of the gap. These results aren't independent: the hybrids start from r²SCAN's structures and spins, or from each other's, and try no other charge, and r²SCAN takes HSE06's band edges.", "formation_energy_from_the_elements_in_mid_gap": {"about": "The guest comes from its element at 0 K, and any atom that it replaces returns to its own, so no compound limits their chemical potentials. The Fermi level is in the middle of HSE06's gap, and each method has its own lowest charge there. The elements have r²SCAN's structures and magnetic orders in each method, but for weak moments and moves worth under 0.05 eV, and any change that r²SCAN found in a larger supercell is added in each. Unless it's noted otherwise, the r²SCAN and rev-vdW-DF2 values are VASP's, shifted by our DFT code's difference from it on single points in r²SCAN. The HSE06 value comes from the same code and supercells as its levels, with no dispersion forces. The rev-vdW-DF2 value comes from single points in VASP on r²SCAN's structures and spins, at each charge within 0.5 eV of the lowest in r²SCAN. HSE06's and rev-vdW-DF2's formation energies haven't been checked against measurements.", "r²SCAN": {"program": "VASP, shifted towards our DFT code", "charge": 1, "energy_eV": 1.56}, "HSE06": {"program": "our DFT code", "charge": 1, "energy_eV": 1.54, "by_charge_with_fermi_level_at_valence_band_top_eV": {"+1": -1.08, "−1": 5.21}}, "rev-vdW-DF2": {"program": "VASP, shifted towards our DFT code", "charge": 1, "energy_eV": 1.73}, "agreement": {"on_the_sign": "they agree", "spread_eV": 0.19, "spread_as_percent_of_the_mean_size": 12}}, "explaining_quantities": {"about": "These are for the first supercell, and the charges that came out stable, except those whose energy is only an estimate. Each functional relaxes from the last one's structure, and stops once it's predicted to gain under 8 meV more (16 in r²SCAN, after its first step), so distances may be a few hundredths of an Å off its own minimum, or still the last one's. One k-point can split bonds that should be equal, by as much as 6% for a soft centre in a narrow gap, and so a splitting of that size doesn't show a real distortion. A guest's move off its site may be false too. Orbitals are Kohn–Sham ones at the supercell's one k-point, which misses the band edges, and count from that functional's own valence-band top with no correction for the cell's charge, so they aren't transition levels. The nearest atoms needn't all be bonded.", "host_band_edges_on_r²SCAN's_structure_with_the_mean_potentials_aligned": {"r²SCAN": {"valence_band_top_eV": 0.0, "conduction_band_bottom_eV": 4.48}, "HSE06": {"valence_band_top_eV": -0.63, "conduction_band_bottom_eV": 4.59}}, "host_static_permittivity_in_r²SCAN_principal_values": [8.0, 8.0, 9.3], "r²SCAN": {"moments_and_shares": "within VASP's atomic spheres", "by_charge": {"+1": {"nearest_atoms_Å": {"N": [1.02], "Al": [1.99, 2.28, 2.35]}, "largest_move_of_a_host_atom_Å": 0.83, "the_cell's_moment_μB": 0, "highest_filled_orbital": {"eV": -0.21, "percent_on_the_guest": 0}, "lowest_empty_orbital": {"eV": 5.16, "percent_on_the_guest": 1}}, "-1": {"nearest_atoms_Å": {"Al": [1.74, 1.74, 1.74], "N": [2.27]}, "largest_move_of_a_host_atom_Å": 0.15, "the_cell's_moment_μB": 0, "highest_filled_orbital": {"eV": 0.99, "percent_on_the_guest": 32}, "lowest_empty_orbital": {"eV": 5.46, "percent_on_the_guest": 0}}}}, "HSE06": {"moments_and_shares": "Hirshfeld's and Voronoi's, in our DFT code", "by_charge": {"+1": {"nearest_atoms_Å": {"N": [1.01], "Al": [2.01, 2.29, 2.34]}, "largest_move_of_a_host_atom_Å": 0.84, "the_cell's_moment_μB": 0, "highest_filled_orbital": {"eV": -0.23, "percent_on_the_guest": 0}, "lowest_empty_orbital": {"eV": 5.96, "percent_on_the_guest": 4}}, "-1": {"nearest_atoms_Å": {"Al": [1.75, 1.75, 1.75], "N": [2.28]}, "largest_move_of_a_host_atom_Å": 0.15, "the_cell's_moment_μB": 0, "highest_filled_orbital": {"eV": 1.06, "percent_on_the_guest": 35}, "lowest_empty_orbital": {"eV": 6.24, "percent_on_the_guest": 0}}}}, "DD-RSH-CAM": {"moments_and_shares": "Hirshfeld's and Voronoi's, in our DFT code", "by_charge": {"+1": {"nearest_atoms_Å": {"N": [1.0], "Al": [2.03, 2.28, 2.33]}, "largest_move_of_a_host_atom_Å": 0.84, "the_cell's_moment_μB": 0, "highest_filled_orbital": {"eV": -0.24, "percent_on_the_guest": 0}, "lowest_empty_orbital": {"eV": 6.81, "percent_on_the_guest": 4}}, "-1": {"nearest_atoms_Å": {"Al": [1.75, 1.75, 1.75], "N": [2.28]}, "largest_move_of_a_host_atom_Å": 0.15, "the_cell's_moment_μB": 0, "highest_filled_orbital": {"eV": 1.1, "percent_on_the_guest": 36}, "lowest_empty_orbital": {"eV": 7.1, "percent_on_the_guest": 0}}}}}, "structure": {"host": {"relaxed_in": "r²SCAN", "relaxed_by": "our DFT code", "cell": {"a": 10.019, "b": 6.231, "c": 7.364, "beta": 132.87}, "sites": [["Ga", "2a", 0, 0, 0], ["Al", "2a", 0.0854, 0, 0.6667], ["Al", "2a", 0.5012, 0, 0.0005], ["Al", "2a", 0.5827, 0, 0.666], ["Al", "4b", 0.2511, 0.2502, 0.5008], ["Al", "4b", 0.3348, 0.2494, 0.1681], ["N", "2a", 0.3109, 0, 0.0007], ["N", "2a", 0.3929, 0, 0.6667], ["N", "2a", 0.8052, 0, 1], ["N", "2a", 0.8928, 0, 0.6602], ["N", "4b", 0.0613, 0.2506, 0.5008], ["N", "4b", 0.1471, 0.2548, 0.1709]], "starting_structure": "an ordered model of a disordered alloy, made by putting other elements into a structure from the Materials Project or the Crystallography Open Database and relaxing it with the learned potential PET-OMat"}, "defect_in_r²SCAN": {"supercell_vectors_Å": [[-5.009, -6.231, -5.396], [5.009, -6.231, 5.396], [-5.01, -6.231, 5.398]], "the_16_nearest_atoms_from_the_guest_by_charge_Å": {"+1": [["N", -1.01, -0.02, 0.07], ["Al", 1.99, -0.02, 0.08], ["Al", -1.42, -0.02, -1.79], ["Al", -1.42, 1.58, 1.01], ["Al", -1.42, -1.61, 1.01], ["N", 1.81, -0.02, -1.75], ["N", 1.83, 1.54, 1.02], ["N", 1.83, -1.58, 1.02], ["N", -0.75, 1.53, -2.62], ["N", -0.75, -1.57, -2.62], ["N", -0.8, 3.08, 0.08], ["N", -0.8, -3.12, 0.08], ["Al", 1.16, 1.54, -2.61], ["N", -0.75, 1.53, 2.76], ["N", -0.75, -1.57, 2.76], ["Al", 1.16, -1.57, -2.61]], "-1": [["Al", 0.54, 0.0, 1.65], ["Al", 0.55, 1.43, -0.82], ["Al", 0.55, -1.43, -0.82], ["N", 1.26, 1.63, 0.95], ["N", 1.26, 0.0, -1.89], ["N", 1.26, -1.63, 0.95], ["N", -1.36, 1.62, -0.88], ["N", -1.36, -1.62, -0.88], ["N", -1.39, 0.0, 1.84], ["Ga", -1.93, 0.0, -1.78], ["Al", -1.93, 1.56, 0.91], ["Al", -1.93, -1.56, 0.91], ["Al", 3.12, 1.57, 0.91], ["Al", 3.12, -1.57, 0.91], ["Al", 3.13, 0.0, -1.81], ["Al", 0.61, 3.13, 1.81]]}}}, "notes": {"on all the methods": ["Charges from +1 to −1 were calculated, in a supercell of 64 atoms whose images lie 9.6 Å apart. There, at one mean-value k-point, away from Γ, VASP relaxed 62 defect structures with PBEsol, and then, with r²SCAN, the best at each charge that the defect held. A relaxation stops, often at its first step in the second functional, once it is predicted to gain under 4 meV more in the first or 8 meV in the second (16 after its first step), and that gain is counted. One that runs out of steps may have up to 50 meV left. The size correction (after Kumagai and Oba) uses a static permittivity of 8.0 to 9.3 by axis. Of the structures in PBEsol, 24 began from random places, at charges of +1 and −1. Where PBEsol left other forms near the best there, the lowest few were relaxed in r²SCAN too. Last, two in PBEsol began from the best structure of a nearby charge. That stage, with its finds carried to nearby charges, lowered the first supercell's own state by 0.18 eV at +1.", "Only its likeliest places and some random ones were calculated, so a lower one may have been missed.", "Only the nearest neighbours are listed, so longer bonds may be left out.", "Every value leaves out spin–orbit coupling, which in r²SCAN hardly changes the host's gap.", "The host was relaxed with its symmetry kept. On a coarser k-mesh that both codes took, VASP's gap with the supercell's PAW files differs from our DFT code's in HSE06 by −0.008 eV (−0.2%), and in DD-RSH-CAM by −0.045 eV (−0.7%). The conduction-band bottom is set by our DFT code's gap, so depths below it from VASP's cells would change by as much against VASP's own.", "DD-RSH-CAM's share of exact exchange comes from the electronic permittivity in r²SCAN, and wasn't made self-consistent. Fitted to the screening in the random-phase approximation on r²SCAN's bands, its inverse range is 1.44 Å⁻¹.", "The search can still miss a lower structure. In 91 settled defects of a random sample, twelve further random starting structures at each charge that they held lowered the least energy at some Fermi level by over 0.1 eV in 11, in r²SCAN's first supercell. The median of those falls was 0.4 eV (17% of the gap), and the largest 1.9 eV. Counting unstable charges too, 27 of 424 states fell by over 0.1 eV. This record's values include no such further random structures.", "At a charge of +1, the stage with random starts replaced the search's earlier state, for a gain of under 0.5 eV. That earlier state didn't go on to any larger supercell or hybrid, where it could be the lower. ", "To scale any error here, 0.1 eV is 1.9% of this crystal's gap in HSE06. The tests and other runs of ours that the methods' notes cite mostly used earlier builds of the programs."], "on r²SCAN": ["Aligned by the mean electrostatic potential, HSE06's valence-band top lies 0.63 eV below r²SCAN's, and its conduction-band bottom 0.11 eV above r²SCAN's, whose gap is 4.48 eV with the supercell's settings. Unless it is said below, a deep level stays put while those edges move, so its depth changes by that edge's shift.", "With r²SCAN, VASP also relaxed the states that are stable or nearly so in a larger supercell, of 128 atoms whose images lie 11.8 Å apart, and corrected them likewise. That changed their energies by +0.01 eV at +1, −0.01 eV at 0 and +0.01 eV at −1. The results include those changes, while the structures are the first cell's. Any other charge takes the change of the nearest one that was repeated. Counting from the valence-band top, the first cell alone gave (+1/−1) at 3.15 eV.", "The level (+1/−1) takes more than one electron at once (negative U), and there the charge 0 lies 0.80 eV higher.", "At a charge of +1, it has 1 N at 1.02 Å, and one Al atom has moved 0.8 Å away from it. At a charge of −1, it has 3 Al at 1.74 Å.", "H₂ is taken as no richer than at 1000 K and 1 bar, and all else is at 0 K. With the Fermi level less than 0.34 eV above the valence-band top its energy is below zero, so it would form until it had pushed the Fermi level back.", "HSE06 often makes so wide a gap too narrow, by a few tenths of an eV or, in the widest, by over 2 eV, so levels may lie further from one edge or both than is given, and one just inside the true gap may be missed. The edges' error also passes into the formation energies of charged states, and of those with a shallow or localised carrier.", "The chemical potentials rest on energies at 0 K in r²SCAN, by our DFT code, of the elements, the host and any competing phases, each relaxed within its symmetry and searched for lower magnetic states in small cells. Those phases were picked from lists of known and predicted crystals by earlier calculations and learned potentials' estimates, so one may have been missed. Unmeasured cells that seem to be only the host with a little of the guest weren't counted."], "on HSE06": ["Our DFT code then relaxed the perfect cell and three of the defect's structures in HSE06, on the same lattice. The perfect cell's atoms moved by up to 0.01 Å, which gained 0.01 eV, and the defect's structures were given the same moves beforehand. The valence-band top and the gap of 5.23 eV are HSE06's by our DFT code for the crystal's own cell, whose atoms were relaxed likewise, but on a k-mesh and with its symmetry kept. That hardly changed the gap.", "At each structure's end our DFT code searched for a lower electronic state, with the net spin free. The atoms were held in that search, so it can miss a state that is lower only once they have moved. For the states that count it found none more than 0.03 eV lower.", "With r²SCAN, VASP also relaxed the states that are stable or nearly so in a larger supercell, of 128 atoms whose images lie 11.8 Å apart, and corrected them likewise. That changed their energies by +0.01 eV at +1, −0.01 eV at 0 and +0.01 eV at −1. HSE06 wasn't run in that cell, and its energies at those charges are given the same changes. Any other charge takes the change of the nearest one that was repeated.", "As the Fermi level rises through the gap, the defect's charge goes from +1 to −1. (+1/−1) lies 3.14 eV above the valence-band top and 2.09 eV below the conduction-band bottom. It takes more than one electron at once (negative U), and there the charge 0 lies 0.92 eV higher.", "Counting from the valence-band top, the study from r²SCAN's energies, in the same gap, has (+1/−1) at 3.15 eV.", "At a charge of +1, it has 1 N at 1.01 Å, and one Al atom has moved 0.8 Å away from it. At a charge of −1, it has 3 Al at 1.75 Å.", "The defect's own relaxation in HSE06 gained 0.01 eV at +1, 0.01 eV at 0 and 0.01 eV at −1.", "From H₂ gas at 1000 K and 1 bar, whatever else that would form, H⁺ costs −0.37 eV with the Fermi level at the valence-band top.", "HSE06 often makes so wide a gap too narrow, by a few tenths of an eV or, in the widest, by over 2 eV, so levels may lie further from one edge or both than is given, and one just inside the true gap may be missed."], "on DD-RSH-CAM": ["Our DFT code then relaxed the perfect cell and three of the defect's structures in DD-RSH-CAM, on the same lattice. The perfect cell's atoms moved by up to 0.01 Å, which gained 0.00 eV, and the defect's structures were given the same moves beforehand. The valence-band top and the gap of 5.99 eV are DD-RSH-CAM's by our DFT code for the crystal's own cell, whose atoms were relaxed likewise, but on a k-mesh and with its symmetry kept. That hardly changed the gap. DD-RSH-CAM's share of exact exchange falls from 100% at short range to 23% at long range, which is the inverse of the crystal's electronic permittivity, and is half way between at 0.3 Å.", "At each structure's end our DFT code searched for a lower electronic state, with the net spin free. The atoms were held in that search, so it can miss a state that is lower only once they have moved. For the states that count it found none more than 0.03 eV lower.", "With r²SCAN, VASP also relaxed the states that are stable or nearly so in a larger supercell, of 128 atoms whose images lie 11.8 Å apart, and corrected them likewise. That changed their energies by +0.01 eV at +1, −0.01 eV at 0 and +0.01 eV at −1. DD-RSH-CAM wasn't run in that cell, and its energies at those charges are given the same changes. Any other charge takes the change of the nearest one that was repeated.", "As the Fermi level rises through the gap, the defect's charge goes from +1 to −1. (+1/−1) lies 3.79 eV above the valence-band top and 2.20 eV below the conduction-band bottom. It takes more than one electron at once (negative U), and there the charge 0 lies 1.02 eV higher.", "Counting from the valence-band top, the study from r²SCAN's energies, in HSE06's gap of 5.2 eV, has (+1/−1) at 3.15 eV. That puts (+1/−1) 2.08 eV below HSE06's conduction-band bottom.", "At a charge of +1, it has 1 N at 1.00 Å, and one Al atom has moved 0.8 Å away from it. At a charge of −1, it has 3 Al at 1.75 Å.", "The defect's own relaxation in DD-RSH-CAM gained 0.02 eV at +1, 0.01 eV at 0 and 0.01 eV at −1.", "From H₂ gas at 1000 K and 1 bar, whatever else that would form, H⁺ costs −1.09 eV with the Fermi level at the valence-band top."]}, "run_times": ["HSE06 single point, with a search for lower states, in our DFT code (64 atoms): 145 s on 8 vCPUs (Intel Xeon).", "HSE06 relaxation, with a search for lower states, in our DFT code, 4 runs (64 to 65 atoms): 83 to 227 s each on 8 vCPUs (Intel Xeon).", "HSE06 band edges of the host in our DFT code (16 atoms): 16 s on 16 vCPUs (AMD EPYC).", "HSE06 relaxation of the host's own cell in our DFT code (16 atoms): 155 s on 8 vCPUs (Intel Xeon).", "HSE06 band edges of the host in our DFT code (16 atoms): 84 s on 8 vCPUs (Intel Xeon).", "DD-RSH-CAM single point, with a search for lower states, in our DFT code (64 atoms): 205 s on 8 vCPUs (Intel Xeon).", "DD-RSH-CAM relaxation, with a search for lower states, in our DFT code, 4 runs (64 to 65 atoms): 110 to 407 s each on 8 vCPUs (Intel Xeon).", "DD-RSH-CAM band edges of the host in our DFT code (16 atoms): 28 s on 16 vCPUs (AMD EPYC).", "DD-RSH-CAM relaxation of the host's own cell in our DFT code (16 atoms): 94 s on 8 vCPUs (AMD EPYC).", "DD-RSH-CAM band edges of the host in our DFT code (16 atoms): 79 s on 8 vCPUs (AMD EPYC).", "HSE06 single point of a reference in our DFT code (2 atoms): 5 s on 8 vCPUs (AMD EPYC).", "DD-RSH-CAM single point of a reference in our DFT code (2 atoms): 10 s on 8 vCPUs (AMD EPYC).", "r²SCAN single point, with a search for lower states, in our DFT code, 3 runs (64 to 65 atoms): 23 to 75 s each on 8 vCPUs (AMD EPYC, Intel Xeon).", "r²SCAN single point of a reference in our DFT code (2 atoms): 4 s on 8 vCPUs (AMD EPYC).", "G₀W₀ of the host in our DFT code (16 atoms): 24 s on 16 vCPUs (AMD EPYC).", "G₀W₀ of a doped supercell in our DFT code, 2 runs (65 atoms): 91 to 207 s each on 16 vCPUs (Intel Xeon)."]}